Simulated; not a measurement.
{"formula": "Zr2PdAl3", "space_group": "P6_3/mmc", "property": "electric field gradients and quadrupole couplings", "method": {"name": "r²SCAN", "program": "our DFT code", "known_error": "In our tests on 74 crystals, none a known magnet or with a U, 83 quadrupole couplings lay typically 10% from the measured ones, but small ones can be far off, and in four salts with nearly degenerate d orbitals Fe's Mössbauer splittings were mostly 1.6 to 3 times too large."}, "notes": ["The gradients are for atoms at rest. Vzz is the tensor's principal value of largest size. A coupling is the size of eQVzz/h, for the isotope's tabulated quadrupole moment Q (Stone, IAEA, INDC(NDS)-0833, 2021).", "The gradient at Pd is what is left of large parts that cancel. In our repeats of gradients over 0.3 × 10²¹ V/m² that passed our other checks, our DFT code's and VASP's sizes differed by over a quarter at 3 of 36 sites of Pd and 12 of 55 of Pt.", "The gradients are those of the magnetic state, whose order, uneven filling of the orbitals or slight distortion can give a site a gradient or an asymmetry that the structure's symmetry forbids. Where it makes a site's atoms differ, the largest is given. An NQR line leaves out the hyperfine field of that order, which would split it.", "The remaining notes are on the crystal's structure and ground state.", "r²SCAN can give a metal moments that are too large, or that the real one lacks, and can choose the wrong order."], "caution": "Some of these results are doubtful; see the notes after them.", "values": {"sites": {"Zr": {"Vzz_1e21_V_per_m2": 1.2, "asymmetry": 0.0, "isotope": "91Zr", "quadrupole_coupling_size_MHz": 5.09, "highest_NQR_line_MHz": 1.53}, "Pd": {"Vzz_1e21_V_per_m2": 3.59, "asymmetry": 0.0, "isotope": "105Pd", "quadrupole_coupling_size_MHz": 57.3, "highest_NQR_line_MHz": 17.2}, "Al": {"Vzz_1e21_V_per_m2": 1.23, "asymmetry": 0.76, "Vzz_axis": "at right angles to c", "isotope": "27Al", "quadrupole_coupling_size_MHz": 4.34, "highest_NQR_line_MHz": 1.2}}}, "structure": {"cell": {"a": 5.361, "c": 8.355}, "sites": [["Zr", "4f", "1/3", "2/3", 0.0693], ["Pd", "2a", 0, 0, 0], ["Al", "6h", 0.8309, 0.6618, 0.25]], "relaxed_in": "r²SCAN", "starting_structure": "a calculated one from the Alexandria database"}, "ground_state": {"method": "r²SCAN", "program": "our DFT code", "energy_above_hull_meV_per_atom": 0, "magnetic_order": "ferromagnetic"}, "notes_on_the_results": {"notes": ["By Löwdin's projections, Al's p orbital along the axis of Vzz holds 0.70 electrons, and the two across it 0.88 each on average. These counts move charge from anions to cations, so they compare only between sites with like neighbours, and to about 0.03 electron. In our tests an imbalance of under 0.2 electron followed the gradient poorly.", "At Zr and Pd, a coarser mesh of k-points may change the gradient by up to a quarter, or by 0.04 × 10²¹ V/m² where it is small."]}, "run_times": {"this_property": ["Our DFT code, r²SCAN single point with electric field gradients, 2 runs (12 atoms, spin-polarised): 16 s (486 k-points) and 29 s (1,152 k-points) on 16 vCPUs (AMD EPYC).", "Our DFT code, r²SCAN single point (12 atoms, 864 k-points, spin-polarised): 25 s on 16 vCPUs (AMD EPYC).", "Together these used 19 vCPU-minutes."]}}